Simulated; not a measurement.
{"formula": "Y2Au2In3", "space_group": "C2/m", "property": "Mössbauer parameters", "of": {"nucleus": "197Au"}, "method": {"name": "r²SCAN", "program": "dft", "known_error": "Those of linear gold(I) were 11 to 38% too small, and those of square-planar gold(III) up to 1.9 mm/s off, most of all where the measured one is near zero."}, "notes": ["Spin–orbit coupling is left out, which can move the gradients at and beside Au and In. In our tests it moved some heavy elements' by next to nothing, and Bi's in Bi₂Se₃ by over half.", "Where the asymmetry is near 1, the signs and Vzz's axis say little.", "The line was fitted to shifts from −1.47 to +2.45 mm/s, so one outside that range may be further off."], "structure": {"cell": {"a": 10.883, "b": 4.379, "c": 7.423, "beta": 113.08}, "sites": [["Y", "4i", 0.3544, 0, 0.2075], ["Au", "4i", 0.3366, 0, 0.7848], ["In", "2a", 0, 0, 0], ["In", "4i", 0.1114, 0, 0.4351]], "relaxed_in": "r²SCAN", "starting_structure": "a calculated one from the Alexandria database"}, "values": {"sites": {"Au": {"isomer_shift_mm_per_s": null, "quadrupole_splitting_mm_per_s": -1.04, "Vzz_1e21_V_per_m2": -8.72, "asymmetry": 0.9, "Vzz_axis": "at 75° to its shortest bond (to In)"}}}, "ground_state": {"method": "r²SCAN", "program": "dft", "energy_above_hull_meV_per_atom": 75, "magnetic_order": "none"}, "notes_on_the_results": {"notes": ["The parameters are for atoms at rest. Velocities are for the γ ray of 77.3 keV. The splitting has the sign of eQVzz, for the ground level's tabulated quadrupole moment Q of +547 mb (Stone, IAEA, INDC(NDS)-0833, 2021).", "At Au the isomer shift comes out as +4.83 mm/s.", "By Löwdin's projections in the DFT code, Au's d orbitals hold 9.58 electrons, and dxy + dx²−y² − (dxz + dyz)/2 − dz² is −0.02, with z along the axis of Vzz. These counts move charge from anions to cations, so they compare only between sites with like neighbours, and to about 0.03 electron. A positive imbalance makes Vzz more positive, but uneven p orbitals, which aren't counted, often outweigh it.", "The isomer shift is against a source in Pt, from the density at the nucleus by a straight line that is fitted to the measured shifts of 12 sites. It misses those by nearly a fifth of their range, so the shift isn't given as a value."]}, "run_times": {"this_property": ["r²SCAN single point with electric field gradients (7 atoms, 2,673 k-points): 60 s on 16 vCPUs (Intel Xeon).", "r²SCAN single point with electric field gradients on a coarser k-mesh as a check (7 atoms, 1,323 k-points): 50 s on 4 vCPUs (Intel Xeon).", "r²SCAN single point (7 atoms, 525 k-points): 38 s on 4 vCPUs (AMD EPYC).", "Together these used 22 vCPU-minutes."]}}